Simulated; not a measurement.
{"formula": "BaH2", "space_group": "Pnma", "property": "electronic permittivity and Born charges", "method": {"name": "HSE06 perturbation theory, with the ions held, on the structure from r²SCAN", "program": "dft", "known_error": "In our tests of HSE06 on 19 crystals without moments, the electronic permittivity was typically 2% from the measured one, and at worst 35% too low."}, "notes": ["The indices and the reflectance, at normal incidence, hold well below the gap and above the vibrations, and the polarisability is by Clausius and Mossotti's relation. A single permittivity is a mean over directions, and the single index and the reflectance follow from the mean electronic permittivity. The principal indices are listed lowest first, and the birefringence is their spread.", "Tensors have x along a and y in the plane of a and b, and a Born tensor is that of the atom at its site's listed position, with a row for each direction of the field. An element's sites are numbered in the structure's order.", "The structure's stability wasn't tested in HSE06.", "The remaining notes are on the crystal's structure and ground state.", "The gap in r²SCAN is typically 20 to 30% too narrow, by our tests."], "caution": "The crystal's structure or ground state is in some doubt; see the notes after the results.", "structure": {"cell": {"a": 6.806, "b": 4.147, "c": 7.867}, "sites": [["Ba", "4c", 0.2394, 0.25, 0.1136], ["H", "4c", 0.3545, 0.25, 0.4292], ["H", "4c", 0.4712, 0.25, 0.8197]], "relaxed_in": "r²SCAN", "starting_structure": "a measured one from the Crystallography Open Database"}, "values": {"electronic_permittivity": 3.89, "refractive_index": 1.97, "principal_refractive_indices": [1.958, 1.965, 1.99], "birefringence": 0.033, "reflectance_below_the_gap": 0.107, "electronic_polarisability_Å3_per_formula_unit": 6.5, "electronic_permittivity_tensor": [[3.86, 0, 0], [0, 3.83, 0], [0, 0, 3.96]], "born_charges_e": [{"site": "Ba", "mean": 2.14, "tensor": [[2.11, 0, 0.03], [0, 2.11, 0], [0.12, 0, 2.19]]}, {"site": "H1", "mean": -1.04, "tensor": [[-1.03, 0, 0.03], [0, -0.98, 0], [0.05, 0, -1.12]]}, {"site": "H2", "mean": -1.1, "tensor": [[-1.08, 0, -0.02], [0, -1.13, 0], [-0.05, 0, -1.08]]}]}, "ground_state": {"method": "r²SCAN", "program": "dft", "energy_above_hull_meV_per_atom": 0, "magnetic_order": "none"}, "notes_on_the_results": {"notes": ["The remaining notes are on the crystal's structure and ground state.", "Learned potentials relaxed some other structures of this formula and put them higher, and DFT didn't calculate them, so one may still be lower."]}, "run_times": {"this_property": ["HSE06 single point (12 atoms, 12 k-points): 4 s on 16 vCPUs (AMD EPYC).", "HSE06 DFPT permittivity and Born charges with their ground state (12 atoms, 12 k-points, 48-point k-mesh for the field's response in a reduced basis, 128-point k-mesh for the sum of the electric susceptibility, 12-point k-mesh for the exact exchange in that response): 8.7 min on 16 vCPUs (AMD EPYC).", "Together these used 2.3 vCPU-hours."]}}